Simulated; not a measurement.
{"formula": "Cs6RaCl8", "space_group": "Fm-3m", "property": "refractive index and optical absorption", "method": {"name": "r²SCAN+rVV10 by independent particles, moved to HSE06's gap, without excitons, local fields, phonons or spin–orbit coupling", "program": "dft", "known_error": "In our tests on 54 crystals with direct gaps over 1.2 eV, it missed the refractive index measured below the gap by 3% on average, while Abbe numbers were about a quarter too high, and absorption near the edge was often only half the measured."}, "notes": ["The onsets rest on HSE06's gap, which is too narrow in such halides, and leave out excitons, which lower a real edge and so take back part of that error. In our tests on five, that gap lay from 1.5 eV under the measured edge of absorption to 0.3 above it.", "The remaining notes are on the crystal's structure and ground state.", "Nearly all the compounds of Ra from which the hull is built are copies of like elements' compounds, so a missing competing phase is likelier than usual.", "The gap of a halide in r²SCAN+rVV10 is typically 25 to 35% too narrow, by our tests."], "caution": "Some of these results are doubtful; see the notes after them.", "values": {"refractive_index_at_long_wavelengths": 1.55, "electronic_permittivity": 2.4, "refractive_index_at_589_nm": 1.57, "abbe_number": 48, "onset_of_direct_absorption_at_1_per_μm_eV": 6.34, "onset_above_band_gap_eV": 0.12, "onset_of_direct_absorption_at_10_per_μm_eV": 6.9, "direct_absorption_at_589_nm_per_μm": 0, "efficiency_of_an_ideal_solar_cell_0.5_μm_thick_by_direct_absorption_percent": 0.0}, "structure": {"cell": {"a": 13.869}, "sites": [["Cs", "24d", 0, 0.25, 0.25], ["Ra", "4a", 0, 0, 0], ["Cl", "8c", 0.25, 0.25, 0.25], ["Cl", "24e", 0.2255, 0, 0]], "relaxed_in": "r²SCAN+rVV10", "starting_structure": "a guess, made by putting other elements into another crystal's structure, with its cell estimated from like compounds, by learned potentials and a fit to DFT's volumes"}, "ground_state": {"method": "r²SCAN+rVV10", "program": "dft", "energy_above_hull_meV_per_atom": 71, "magnetic_order": "none"}, "notes_on_the_results": {"notes": ["Every transition is moved up by 0.77 eV, which makes the least direct gap 6.22 eV, as in HSE06. That is also its band gap.", "The transition across r²SCAN+rVV10's least direct gap, at Γ, is weak: its Kane energy 2|p|²/m is 0.78 eV, as a mean over polarisations. That is summed over the 3 transitions within about 0.03 eV of the lowest. The first transition at that point whose mean Kane energy is 1 eV or more lies 0.13 eV higher.", "Up to 13 eV, the mean ε₂, smoothed by 0.1 eV, has peaks of 2.4 at 8.7 eV, 2.8 at 10.3 eV, 2.9 at 10.8 eV and 2.4 at 11.6 eV.", "Spin–orbit coupling, which is left out, narrows the least direct gap by 0.06 eV, and may move the onsets by as much."]}, "run_times": {"this_property": ["HSE06 single point with band energies (15 atoms, 2×2×2 k-mesh, bands at 1 k-point): 12 s on 32 vCPUs (Intel Xeon).", "r²SCAN+rVV10 single point with independent-particle optics, 2 runs (15 atoms, 3×3×3 k-mesh): 1.7 min (1 k-point for the optics, 62 empty bands) and 9.2 min (115 empty bands, k·p interpolation between the k-points) on 4 vCPUs (Intel Xeon).", "Together these used 50 vCPU-minutes."]}}